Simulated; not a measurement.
{"material": "amorphous SiO₂/largely crystalline HfO₂ with an oxide layer of 50% Rb and 50% Sr, at 10.9×10¹⁴ cations/cm²", "family": "thinner and thicker dipole layers between amorphous silica and largely crystalline hafnia", "design": {"dopant": "Rb", "codopant": "Sr", "share": 50, "cations": 12}, "added_cations_1e14_per_cm2": {"Rb": 5.44, "Sr": 5.44}, "method": "Learned potentials made this structure. NEP89 quenched the two films, and PET-MAD relaxed them, and then, with every mass set to 25 u, melted the middle of the stack at 5000 K, held it at 3200 K for 4.5 ps, cooled it to 1400 K in 9 ps and then to 100 K, and relaxed it. r²SCAN at 500 eV (PAW, Γ point, dipole correction) then relaxed it for up to 12 steps, towards 0.12 eV/Å. Atoms tagged 0 stayed where the potentials put them, and those tagged 2 moved as one body. The undoped stacks' and crystalline oxides' values were calculated beforehand in the DFT code, with the same PAW files. A threshold shift is the vacuum step of a blank, which is the same stack with a layer of HfO₂, less this stack's. The blank's layer has as many cations as this one. What HSE06 adds to the blank is taken from a blank with eight. No cell was tested for whether bonds still join the silica to the hafnia.", "check_against_measurements": "At this dose the method failed its check. With La, Al and Y, mean shifts from the blank were 0.37 V off, where predicting no shift gives 0.29, though the three came out in the measured order. From the stack with no layer, which wasn't the check's zero, they were 0.20 V off. The measured values were interpolated or scaled from other doses, and the other elements and quantities are unchecked at this one. No measured shift was compared for Rb. Measured with Sr alone, in other stacks: the most negative of five caps of unknown dose (Kirsch et al., Applied Physics Letters, 2008), whose shifts were 0.25 to 0.6 V in size (Sivasubramani et al., VLSI Symposium 2007).", "limits": "There is no silicon channel, gate metal or fixed charge, and the layer was put at the interface by hand. The potentials have no explicit long-range electrostatics. PET-MAD's energies favour large dipoles more than r²SCAN's do, so it probably exaggerates differences between layers. The slab's free faces can set its gap. The melt's height is fixed by an assumed volume for each oxide, which the added thickness mostly repeats.", "note": "This is one small glass. Its step scatters from glass to glass by 0.6 to 1.2 V, depending on the layer, so only the mean of many is a prediction. A state's shares are as the DFT code divides it among the atoms, and another division would give other shares.", "zero_of_the_shifts": "The blank only adds HfO₂ to HfO₂, which should shift nothing, yet its vacuum step lies 0.41 ± 0.05 V from that of the stack with no layer, for an unknown cause. So the zero of these shifts is unsure by about that much, and those from the blank were mostly more negative than the measured ones.", "threshold_shift_of_all_cells_V": {"mean": -2.36, "standard_error": 0.113, "cells": 120, "mean_from_the_stack_with_no_layer": -1.944}, "r2SCAN": {"vacuum_step_hafnia_less_silica_eV": 1.419, "slab_gap_eV": 2.31, "highest_filled_state_shares": {"Si": 0.0, "O": 0.95, "Hf": 0.04, "Sr": 0.0, "Rb": 0.0}, "lowest_empty_state_shares": {"Si": 0.36, "O": 0.6, "Hf": 0.0, "Sr": 0.0, "Rb": 0.03}, "threshold_shift_V": -3.412, "largest_force_left_eV_per_angstrom": 0.124, "dopants": {"Rb": {"effective_coordination_number": 5.79, "oxygen_bond_angstrom": 2.933, "share_of_its_oxygens_on_Si": 0.81, "share_of_its_oxygens_on_Hf": 0.3}, "Sr": {"effective_coordination_number": 5.03, "oxygen_bond_angstrom": 2.495, "share_of_its_oxygens_on_Si": 0.48, "share_of_its_oxygens_on_Hf": 0.74}}, "Si_O_Si_bridges": 41, "oxygens_on_one_Si": 14, "O_O_bonds": 0}, "structure_from_the_learned_potentials": {"cell_angstrom": [10.5, 10.5, 31.0], "elements": "Si Si Si O O Si O Si O O O O O Si O Si O Si O O O Si O O Si O O O O O Si Si Si O Si Si O Si O O O O Si O Si O O O O O Si Si O O O Si Si O O O Si O O Si O O O O O O O O O O Hf O Hf Hf Hf O O Hf O O O O O O Hf Hf O Hf Hf O O Hf Hf O O Hf Hf Hf O O O Hf O Hf O Hf Hf O O O O O Hf O O Hf O O O O O O O O O O Hf O O O O O Hf O O Hf O O O Hf Sr Rb Rb O Sr Sr O O O Sr Rb O Rb Sr Rb O Sr Rb O O O", "tags": "011111111000010101011101111100100011001111100111110000000001000010010111211122221121122112212122121221212111221211121122111121211211222121222221111111111111111111111", "positions_angstrom": [[6.223, 4.49, 6.725], [5.316, 5.182, 10.952], [7.398, 3.321, 9.563], [3.452, 2.664, 12.37], [9.085, 6.844, 13.127], [2.452, 5.342, 10.361], [1.131, 4.571, 9.717], [9.291, 7.76, 11.874], [0.19, 7.448, 11.049], [4.187, 0.811, 6.075], [7.568, 8.087, 6.177], [6.368, 3.982, 8.253], [7.666, 4.291, 5.977], [6.352, 5.178, 16.901], [9.73, 7.758, 7.658], [4.441, 1.316, 12.27], [4.166, 2.169, 8.269], [9.972, 10.339, 13.425], [9.373, 4.705, 7.912], [9.226, 10.15, 14.844], [3.492, 0.164, 12.962], [2.54, 9.324, 12.978], [4.89, 8.663, 6.53], [3.107, 8.086, 13.763], [2.637, 8.997, 18.147], [5.713, 6.768, 10.84], [8.18, 7.388, 10.712], [9.881, 1.384, 12.961], [3.679, 10.112, 8.368], [10.27, 10.38, 7.385], [7.321, 0.048, 9.588], [9.988, 9.17, 8.399], [6.169, 7.696, 6.986], [6.127, 0.39, 8.55], [6.746, 7.866, 10.181], [3.406, 4.222, 12.9], [9.416, 6.224, 5.628], [9.2, 7.764, 6.123], [9.085, 3.558, 9.899], [2.26, 4.983, 11.938], [2.397, 7.751, 17.183], [9.336, 9.371, 12.216], [1.453, 8.141, 10.327], [8.571, 9.499, 9.076], [10.389, 3.931, 8.924], [6.625, 9.464, 10.65], [7.579, 1.674, 9.924], [6.583, 4.151, 10.717], [2.375, 6.882, 9.881], [4.148, 9.661, 18.123], [9.216, 4.729, 6.282], [3.746, 9.859, 6.748], [6.428, 7.874, 8.609], [5.076, 3.48, 6.12], [2.205, 9.547, 6.208], [0.645, 10.102, 6.052], [0.906, 2.618, 6.383], [0.977, 9.071, 9.019], [0.717, 1.18, 5.58], [3.987, 4.874, 10.012], [3.995, 2.358, 6.649], [5.842, 6.102, 6.687], [2.51, 2.918, 6.257], [4.596, 0.791, 9.031], [4.414, 0.989, 10.618], [0.59, 2.769, 8.003], [10.373, 3.712, 5.706], [2.244, 9.108, 11.34], [10.183, 8.895, 5.357], [4.981, 4.916, 17.744], [5.836, 1.473, 12.972], [4.834, 4.947, 12.49], [9.773, 4.641, 23.821], [8.044, 8.505, 21.674], [7.92, 4.868, 20.167], [7.666, 5.656, 17.842], [1.024, 0.506, 24.114], [6.273, 8.414, 25.211], [2.769, 3.168, 25.213], [6.273, 9.888, 23.822], [9.872, 8.784, 19.979], [9.78, 2.1, 21.508], [6.273, 1.916, 23.628], [9.206, 3.589, 19.02], [0.928, 0.74, 22.007], [4.521, 1.871, 25.586], [1.023, 1.876, 25.586], [4.573, 3.34, 21.739], [6.313, 2.201, 21.459], [9.773, 3.17, 25.213], [2.774, 9.891, 23.827], [9.836, 7.357, 21.532], [6.27, 3.166, 25.213], [1.304, 9.976, 18.095], [1.023, 7.124, 25.587], [9.776, 8.419, 25.215], [2.799, 2.288, 21.412], [2.773, 1.918, 23.628], [4.582, 0.808, 21.975], [4.523, 0.504, 24.113], [4.521, 5.753, 24.106], [4.503, 10.045, 20.372], [6.276, 7.164, 23.624], [1.029, 6.049, 21.944], [8.019, 1.871, 25.584], [0.995, 10.029, 20.369], [2.62, 8.682, 19.804], [4.565, 4.77, 20.171], [8.024, 7.121, 25.58], [1.022, 5.758, 24.11], [6.236, 7.425, 21.567], [1.019, 4.318, 25.64], [6.191, 8.848, 20.062], [8.156, 3.326, 21.548], [3.134, 3.391, 19.691], [4.521, 4.312, 25.634], [9.029, 4.068, 17.129], [6.292, 3.584, 19.872], [9.779, 1.92, 23.63], [2.774, 8.417, 25.213], [4.537, 5.998, 21.974], [6.249, 6.18, 19.991], [9.575, 6.143, 19.92], [8.012, 0.765, 21.928], [8.021, 4.314, 25.636], [0.942, 3.178, 21.307], [9.775, 9.891, 23.826], [7.981, 5.987, 21.969], [8.046, 9.425, 18.163], [6.272, 4.638, 23.821], [8.002, 9.925, 20.193], [3.043, 6.1, 19.874], [4.524, 7.119, 25.58], [2.772, 7.168, 23.626], [9.784, 7.17, 23.627], [10.468, 5.347, 16.938], [8.022, 5.753, 24.109], [4.397, 8.544, 21.726], [2.77, 4.64, 23.825], [8.023, 0.503, 24.113], [4.525, 9.561, 25.638], [8.022, 9.563, 25.639], [1.025, 9.566, 25.643], [2.729, 7.255, 21.481], [3.567, 6.148, 15.91], [6.251, 7.839, 13.609], [4.828, 2.075, 17.806], [1.08, 8.557, 21.77], [6.072, 8.046, 17.895], [1.082, 4.729, 19.491], [9.513, 2.47, 16.084], [1.076, 9.857, 13.571], [2.769, 0.721, 20.14], [9.702, 7.469, 17.973], [1.623, 1.959, 14.915], [2.971, 4.362, 14.403], [0.612, 7.233, 14.833], [9.706, 0.451, 17.318], [9.943, 4.348, 12.532], [7.062, 3.878, 16.169], [7.816, 1.854, 14.378], [1.251, 1.219, 10.632], [5.98, 6.448, 15.942], [9.769, 0.814, 19.904], [6.216, 0.813, 19.963]]}, "structure_after_r2SCAN": {"cell_angstrom": [10.5, 10.5, 31.0], "elements": "Si Si Si O O Si O Si O O O O O Si O Si O Si O O O Si O O Si O O O O O Si Si Si O Si Si O Si O O O O Si O Si O O O O O Si Si O O O Si Si O O O Si O O Si O O O O O O O O O O Hf O Hf Hf Hf O O Hf O O O O O O Hf Hf O Hf Hf O O Hf Hf O O Hf Hf Hf O O O Hf O Hf O Hf Hf O O O O O Hf O O Hf O O O O O O O O O O Hf O O O O O Hf O O Hf O O O Hf Sr Rb Rb O Sr Sr O O O Sr Rb O Rb Sr Rb O Sr Rb O O O", "tags": "011111111000010101011101111100100011001111100111110000000001000010010111211122221121122112212122121221212111221211121122111121211211222121222221111111111111111111111", "positions_angstrom": [[6.223, 4.49, 6.725], [5.304, 5.164, 10.952], [7.4, 3.311, 9.583], [3.437, 2.752, 12.256], [9.182, 6.61, 13.05], [2.455, 5.364, 10.345], [1.148, 4.581, 9.681], [9.323, 7.588, 11.838], [0.225, 7.35, 10.979], [4.187, 0.811, 6.075], [7.568, 8.087, 6.177], [6.368, 3.982, 8.253], [7.666, 4.291, 5.977], [6.342, 4.704, 16.654], [9.73, 7.758, 7.658], [4.36, 1.368, 12.228], [4.166, 2.169, 8.269], [9.976, 10.17, 13.349], [9.373, 4.705, 7.912], [9.151, 10.037, 14.721], [3.286, 0.323, 12.886], [2.543, 9.357, 12.868], [4.89, 8.663, 6.53], [3.324, 8.16, 13.477], [2.667, 8.606, 17.855], [5.716, 6.739, 10.812], [8.193, 7.31, 10.66], [9.943, 1.188, 12.795], [3.679, 10.112, 8.368], [10.27, 10.38, 7.385], [7.314, 0.029, 9.6], [9.988, 9.17, 8.399], [6.169, 7.696, 6.986], [6.127, 0.39, 8.55], [6.76, 7.836, 10.185], [3.384, 4.263, 12.898], [9.416, 6.224, 5.628], [9.2, 7.764, 6.123], [9.086, 3.542, 9.887], [2.257, 5.065, 11.93], [2.318, 7.388, 16.889], [9.338, 9.19, 12.16], [1.457, 8.124, 10.296], [8.571, 9.499, 9.076], [10.389, 3.931, 8.924], [6.637, 9.436, 10.647], [7.571, 1.66, 9.925], [6.563, 4.124, 10.72], [2.415, 6.896, 9.823], [4.194, 9.219, 17.8], [9.216, 4.729, 6.282], [3.746, 9.859, 6.748], [6.428, 7.874, 8.609], [5.076, 3.48, 6.12], [2.205, 9.547, 6.208], [0.645, 10.102, 6.052], [0.906, 2.618, 6.383], [0.977, 9.071, 9.019], [0.717, 1.18, 5.58], [3.982, 4.861, 10.002], [3.995, 2.358, 6.649], [5.842, 6.102, 6.687], [2.51, 2.918, 6.257], [4.596, 0.791, 9.031], [4.386, 0.985, 10.596], [0.59, 2.769, 8.003], [10.373, 3.712, 5.706], [2.201, 9.173, 11.242], [10.183, 8.895, 5.357], [5.147, 4.182, 17.645], [5.755, 1.444, 12.926], [4.822, 4.97, 12.492], [9.844, 4.098, 23.543], [8.094, 7.976, 21.403], [7.998, 4.357, 19.929], [7.708, 5.331, 17.422], [1.095, -0.038, 23.836], [6.344, 7.871, 24.933], [2.84, 2.624, 24.935], [6.344, 9.345, 23.543], [9.929, 8.303, 19.745], [9.86, 1.56, 21.291], [6.343, 1.372, 23.35], [9.251, 3.144, 18.635], [1.016, 0.204, 21.74], [4.592, 1.328, 25.308], [1.093, 1.333, 25.308], [4.639, 2.792, 21.473], [6.397, 1.656, 21.21], [9.843, 2.626, 24.935], [2.845, 9.348, 23.549], [9.898, 6.847, 21.257], [6.34, 2.623, 24.934], [1.329, 9.583, 17.853], [1.094, 6.581, 25.308], [9.846, 7.875, 24.937], [2.878, 1.743, 21.16], [2.844, 1.375, 23.35], [4.669, 0.266, 21.693], [4.593, -0.039, 23.834], [4.591, 5.209, 23.828], [4.583, 9.519, 20.094], [6.346, 6.621, 23.346], [1.112, 5.512, 21.612], [8.089, 1.328, 25.306], [1.066, 9.527, 20.112], [2.67, 8.183, 19.48], [4.658, 4.198, 19.91], [8.094, 6.578, 25.302], [1.093, 5.214, 23.832], [6.299, 6.892, 21.278], [1.089, 3.775, 25.361], [6.27, 8.306, 19.745], [8.278, 2.807, 21.267], [3.18, 2.87, 19.409], [4.592, 3.769, 25.356], [9.149, 3.836, 16.829], [6.397, 3.034, 19.662], [9.849, 1.377, 23.351], [2.844, 7.873, 24.935], [4.575, 5.462, 21.662], [6.34, 5.623, 19.72], [9.612, 5.683, 19.607], [8.082, 0.236, 21.652], [8.092, 3.77, 25.357], [1.017, 2.635, 21.09], [9.846, 9.347, 23.548], [8.064, 5.458, 21.692], [8.174, 9.054, 17.881], [6.342, 4.095, 23.543], [8.073, 9.415, 19.946], [3.143, 5.587, 19.46], [4.595, 6.576, 25.302], [2.842, 6.624, 23.348], [9.854, 6.627, 23.349], [10.747, 4.967, 16.732], [8.092, 5.21, 23.83], [4.46, 8.007, 21.413], [2.84, 4.097, 23.546], [8.093, -0.041, 23.835], [4.596, 9.018, 25.36], [8.092, 9.019, 25.36], [1.096, 9.023, 25.365], [2.806, 6.718, 21.166], [3.211, 5.261, 16.684], [5.97, 7.461, 13.677], [5.094, 1.479, 17.533], [1.176, 8.019, 21.477], [6.225, 7.669, 17.526], [1.087, 4.215, 19.387], [9.64, 2.286, 15.748], [1.061, 9.651, 13.559], [2.856, 0.197, 19.878], [9.982, 7.161, 17.672], [1.736, 1.749, 14.93], [2.88, 4.314, 14.382], [1.171, 6.797, 14.423], [9.734, 0.26, 17.17], [10.077, 4.084, 12.867], [7.114, 3.489, 15.842], [7.806, 1.649, 14.226], [1.235, 1.246, 10.628], [5.632, 5.928, 15.861], [9.844, 0.329, 19.656], [6.293, 0.28, 19.695]]}, "run_times": ["melt and quench of 2 cells with the learned potential PET-MAD, 64 runs (165 atoms): 2,137 to 5,387 s each on 4 vCPUs (AMD EPYC, Intel Xeon).", "r²SCAN relaxation, 121 runs (165 atoms): 129 to 1,321 s each on 16 vCPUs (AMD EPYC, Intel Xeon).", "HSE06 single point, 4 runs (165 atoms): 450 to 978 s each on 16 vCPUs (AMD EPYC, Intel Xeon)."]}